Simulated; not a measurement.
{"film": "amorphous In–Ga–Zn oxide (In:Ga:Zn = 1:3:6)", "defect": "one added H", "method": "Plane-wave PAW DFT in VASP 6.6.1, with the potentials In_d, Ga_d_GW, Zn, O and H, at 450 eV, in a periodic amorphous cell of about 72 metal atoms, made self-consistent at the one k-point (¼, ¼, ¼). Each run begins with a rough one in PBEsol, which in a charged cell gives a BRMIX warning, as it starts from neutral atoms. Every run is a single point at a structure that r²SCAN relaxed in our DFT code, in a cell that a learned potential had quenched. A defect's structure is a minimum from a search about one site. It needn't be the lowest there, nor its charge the stable one. The cell has one defect for about 100 O, and a uniform background cancels any charge. Its O are matched to the perfect film's by the least movement, which also names any vacant site, and a distance from the defect is from the nearest of that site and its H. r²SCAN and LAK are meta-GGAs, and HSE06 is a screened hybrid. A quadrupole coupling, as NMR sees it, is C_Q = eQV_zz/h, where V_zz is the largest principal value in size of the electric field gradient at the nucleus, with the atoms at rest and no spin. η is that tensor's asymmetry, from 0 to 1, and near 1 the sign of C_Q means little. Q is 2.85783 for ²H, −25.58 for ¹⁷O, 772 for ¹¹⁵In, 107 for ⁷¹Ga and 122 for ⁶⁷Zn, in mb (Pyykkö, Mol. Phys. 116, 1328, 2018), the last good to 8%. The cores are frozen, so their polarisation is left out. The atoms described are any H, any hydroxyl's O, the nearest metal to any H on metal and, where electrons are trapped, the nearby metal or pair of metals whose spheres gain most s electrons in r²SCAN. Beside an H, those must also match the metals that hold the electrons in our DFT code. If that leaves no O or no metal, the most changed one is added, which is that within 4 Å whose 1s level the defect moves most, up or down. In, Ga and Zn count as bonded to O within 2.65, 2.35 and 2.5 Å, and to H within 2.45, 2.2 and 2.25, and H to O within 1.3.", "film's_making": "The film is modelled by 8 cubic, periodic and stoichiometric cells of 154 atoms, with no surface and no hydrogen of their own. A learned potential cooled each from a melt, at 10 K/ps from 1,900 to 700 K, at no pressure. r²SCAN relaxed the cells to zero pressure, though a cube keeps a shear stress of about 1 GPa, and aged them: it put a vacancy (neutral, and +2) or a proton at each O, or a hydride beside each metal atom, relaxed, undid that and relaxed again, and kept any form that was over 0.04 eV lower with no O–O or metal–metal bond. A wider search can still find lower ones. A sputtered or ALD film isn't made so, and its structure may differ.", "known_errors": "Against PySCF's r²SCAN with all electrons in 11 small molecules, the gradients at In, Ga and Zn were on average 10 to 12% too small with the usual potentials, and 2 to 4% with semicore ones, which free the next s and p shells. With either they were about 4% too small at O, and 3% too large at H. In four cells of amorphous InGaZnO₄, semicore potentials raised In's by 10%, Ga's by 9% and Zn's by 4%. No value here is corrected for that. In five defects' cells with the usual potentials, a cutoff of 600 eV or four k-points moved an element's in r²SCAN by under 1% on average. No larger cell was tried, and no second code has repeated a film.", "lab_check": "Against seven measured couplings of Zn, Ga and O in crystalline oxides and hydroxides, r²SCAN's median miss was 20%, which misses our bar of 15%, LAK's 20% and HSE06's 18%. r²SCAN's were 20 to 26% too small at three Ga, 43% at the one Zn, and up to 17% too large at three O. With semicore potentials, which we tried afterwards, its median miss was 18%. We found none at In or H, or in a film.", "series": "Quadrupole couplings: added H atoms in amorphous In–Ga–Zn oxide (In:Ga:Zn = 1:3:6)", "cell": {"name": "cell 6, site 96", "atoms_with_no_defect": "In7 Ga21 Zn42 O84", "side_Å": 12.43, "film's_density_g/cm³": 5.44}, "charge": "−1", "hydrogen_is": "a hydroxyl", "atoms_within_4_Å_of_the_defect_or_described_below,_by_their_numbers_in_this_cell,_xyz_in_Å": "H 154: 0.00 0.00 0.00; O 102: 0.86 0.14 0.44; O 79: -1.59 -0.33 -0.72; Zn 48: 2.30 -0.16 -0.94; O 77: 0.08 -2.32 1.09; Zn 55: -0.65 -0.76 -2.43; In 0: -1.91 -1.56 1.20; In 4: 1.36 2.32 0.60; O 110: 1.22 0.10 -2.56; In 1: -1.17 2.86 -0.57; In 6: 0.03 0.65 3.12; Ga 18: -3.28 0.40 -0.60; Zn 31: 0.39 -3.34 -0.50; Ga 14: 1.53 -2.16 2.15; O 101: 1.90 1.50 2.53; O 127: -1.62 -0.66 3.05; O 133: -0.57 -2.75 -2.14; O 120: 3.31 1.29 0.04; O 96: -1.40 2.16 2.56; Zn 66: 0.93 2.03 -2.89; O 104: -3.56 -0.10 1.18; O 91: -0.93 2.47 -2.67; O 92: 3.10 -1.42 1.69; O 107: -3.20 2.26 -0.31", "about_this_form": ["Its H is bonded as at charge +1, and metals nearby trap the two further electrons. Except in Ga-rich films with no In, such forms nearly always lie over their site's form at +1 in HSE06, even with the Fermi level at the conduction edge."], "nuclei": [{"nucleus": "²H of atom 154", "is": "a hydroxyl's H", "neighbours_(and_how_many_O_each_metal_has)": "nearest O at 0.980 and 1.78 Å; its O has Zn at 2.01 Å (4 O), In at 2.24 Å (4 O)", "C_Q_MHz": {"r²SCAN": 0.242, "LAK": 0.241, "HSE06": 0.243}, "η": {"r²SCAN": 0.04, "LAK": 0.04, "HSE06": 0.04}}, {"nucleus": "¹⁷O of atom 102", "is": "a hydroxyl's O", "neighbours_(and_how_many_O_each_metal_has)": "Zn at 2.01 Å (4 O), In at 2.24 Å (4 O); H at 0.980 Å", "from_the_defect_Å": 0.98, "in_the_perfect_film": "In at 2.08 Å (6 O), Zn at 2.09 Å (5 O), Zn at 2.09 Å (4 O), In at 2.14 Å (6 O)", "moved_from_there_Å": 1.97, "in_the_perfect_film_in_r²SCAN": {"C_Q_MHz": 3.38, "η": 0.51}, "C_Q_MHz": {"r²SCAN": -4.91, "LAK": -5.22, "HSE06": -5.02}, "η": {"r²SCAN": 0.84, "LAK": 0.79, "HSE06": 0.83}}, {"nucleus": "¹¹⁵In of atom 4", "is": "a metal with a share of the trapped electrons", "neighbours": "O at 2.16, 2.19, 2.24 and 2.27 Å; nearest metal In at 2.84 Å", "from_the_defect_Å": 2.75, "in_the_perfect_film": "O at 2.08, 2.16, 2.19, 2.20, 2.28 and 2.41 Å; nearest metal In at 2.96 Å", "moved_from_there_Å": 0.72, "s_electrons_gained_in_r²SCAN": 0.14, "in_the_perfect_film_in_r²SCAN": {"C_Q_MHz": -125, "η": 0.86}, "C_Q_MHz": {"r²SCAN": 322, "LAK": 325, "HSE06": 338}, "η": {"r²SCAN": 0.78, "LAK": 0.86, "HSE06": 0.81}}, {"nucleus": "¹¹⁵In of atom 1", "is": "a metal with a share of the trapped electrons", "neighbours": "O at 2.06, 2.13 and 2.15 Å; nearest metal In at 2.84 Å", "from_the_defect_Å": 3.14, "in_the_perfect_film": "O at 2.11, 2.12, 2.14, 2.24, 2.29 and 2.37 Å; nearest metal In at 2.96 Å", "moved_from_there_Å": 0.74, "s_electrons_gained_in_r²SCAN": 0.14, "in_the_perfect_film_in_r²SCAN": {"C_Q_MHz": 187, "η": 0.85}, "C_Q_MHz": {"r²SCAN": 325, "LAK": 326, "HSE06": 339}, "η": {"r²SCAN": 0.13, "LAK": 0.19, "HSE06": 0.15}}], "other_atoms_within_4_Å": {"columns": "the atom (and its neighbours), its distance from the defect in Å, C_Q in MHz in the perfect film in r²SCAN, the same here in r²SCAN, LAK and HSE06, and η here in r²SCAN", "rows": ["O 79 (InGaZn, was In2GaZn) 1.78 2.53 3.80 3.60 3.99 0.31", "Zn 48 (4 O) 2.49 47.2 28.4 29.1 28.6 0.31", "O 77 (InGaZn) 2.56 4.78 6.20 5.91 6.34 0.62", "Zn 55 (4 O) 2.62 -8.9 -13.5 -13.7 -13.9 0.69", "In 0 (6 O, was 5 O) 2.75 150 277 275 288 0.75", "O 110 (Zn4) 2.83 2.56 0.75 0.74 0.75 0.87", "In 6 (5 O) 3.18 190 174 173 183 0.85", "Ga 18 (4 O, was 5 O) 3.36 -22.4 -15.0 -15.0 -15.7 0.83", "Zn 31 (4 O) 3.40 -11.8 -16.9 -17.1 -17.7 0.19", "Ga 14 (4 O) 3.41 16.4 -22.0 -22.2 -23.1 0.56", "O 101 (In2Zn2) 3.50 3.18 -3.42 -3.24 -3.54 0.80", "O 127 (In2Zn2) 3.51 2.65 3.32 3.16 3.45 0.23", "O 133 (Zn4) 3.53 -3.07 -3.24 -3.15 -3.29 0.56", "O 120 (InGaZn2, was GaZn2) 3.56 5.01 3.05 2.97 3.05 0.79", "O 96 (In2Zn, was In3Zn) 3.63 4.03 -3.78 -3.65 -3.91 0.64", "Zn 66 (4 O, was 5 O) 3.65 15.6 25.6 26.0 25.8 0.39", "O 104 (InGaZn2) 3.75 1.44 -1.61 -1.57 -1.65 0.69", "O 91 (InGaZn) 3.75 4.50 5.04 4.68 5.25 0.59", "O 92 (GaZn2) 3.80 -4.17 4.73 4.46 4.86 0.82", "O 107 (InGaZn2) 3.93 -2.42 2.46 2.31 2.60 0.81"]}, "run_times": ["r²SCAN ground state, with core levels and field gradients, in VASP, 2 runs (154 to 155 atoms): 434 to 560 s each on 16 vCPUs (AMD EPYC, Intel Xeon).", "LAK ground state, with core levels and field gradients, in VASP (155 atoms): 445 s on 16 vCPUs (AMD EPYC).", "HSE06 ground state, with core levels and field gradients, in VASP (155 atoms): 2,552 s on 16 vCPUs (AMD EPYC)."]}